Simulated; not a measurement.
{"material": "amorphous Si₂₀As₉Te₇₁", "family": "selector and phase-change alloys", "design": {"base": "Te", "second": "Si", "second_percent": 20, "third": "As", "third_percent": 9, "fourth": null, "fourth_percent": 0}, "nominal_atomic_percent": {"As": 9.0, "Si": 20.0, "Te": 71.0}, "method": "A learned potential (a NEP) cooled 6 melts of about 100 atoms (starting temperature 1200 K) at 0.7 K/ps, under 0.3 GPa, and another, PET-MAD, annealed them. r²SCAN+rVV10 then relaxed each glass's atoms and volume at 0 K. The melts were cooled under a load, which was chosen to bring six trial glasses near their measured densities. So fast a quench leaves more disorder than a real glass has, and the composition may really crystallise or unmix. The cells were relaxed in r²SCAN+rVV10 at one k-point, without spin, first by VASP and then more tightly by our DFT code, which moved a cell's atoms by up to 0.57 Å. The density, the neighbours, the spectrum and HSE06's levels are our DFT code's, of the cells as it left them. The moduli, the formation energy and any dielectric constant are VASP's, of the cells as VASP had left them. A cell counts as relaxed if no force is over 0.15 eV/Å. A learned potential proposes how the ions follow a strain or a field, and directions in which it slides are pinned. That can leave one cell's modulus a fifth too high. The moduli are Voigt's averages, an upper bound. Neighbours are counted within 0.4 Å of the sum of their covalent radii but not across four-membered rings, and their means are over the atoms. The mean bond length averages each kind of bond's median. The formation energy is from the elements' crystals and molecules, whose runs had their own cutoff and k-meshes, with no correction. The electrons' responses are plain r²SCAN's. The spectrum is our DFT code's, of independent electrons on a 2×2×2 mesh, with the empty bands raised by HSE06's shift. Tauc's line is fitted where α is 100,000 to 400,000 per cm. The index is at 1550 nm, from that spectrum alone. The index leaves out the defects' absorption, below the Tauc gap or under 0.25 eV in r²SCAN. From that cut up to the foot of the range of Tauc's fit, or to 0.2 eV above the cut if that is higher, ε₂ is capped by a curve of Tauc's form, (1 − cut/E)², which is scaled to meet the spectrum there, so that ε₂ falls to zero with no step. That shape is a choice. The index's standard error holds the cut and the cap still. A nearly gapless cell's index can be a fifth from the others'. The gap between a cell's HSE06 levels is left out where its gap at Γ in r²SCAN+rVV10 is under 0.25 eV, as such a cell may have a lower state with spin. In plain r²SCAN the mean gap of the cells whose HSE06 gaps are given is 0.49 eV at Γ, but 0.30 eV on the spectrum's mesh, so a gap at Γ can overstate a cell's band gap.", "check_against_measurements": {"summary": "Against measurements on chalcogenide films and glasses, this method's mean error, and its root-mean-square error in a change, were: density 3% low and 4% (32 cases, and 1 with no value); Young's modulus 14% low and 20% (32 cases); index 7% high and 11% (18 cases); dielectric constant κ 4% high and 24% (8 cases, and 2 with no value); Tauc gap 22% low and 29% (27 cases). Over amorphous materials of all sorts, they were 1% high and 2% for 50 bond lengths, and 1% high and 13% for 53 coordination numbers. Between like materials the Tauc gap did no better than predicting no change. There were too few cases to judge dielectric constant κ. No formation energy or thermal conductivity was compared. The check didn't have the cap on the spectrum, or our DFT code's relaxation, spectra and levels, so the errors with those are untested.", "properties": {"density": {"bar": "met", "least_change_taken_as_resolved": "10%"}, "Young's modulus": {"bar": "missed, with an error in a change of 20%, against a bar of 13% and 44% for predicting no change", "least_change_taken_as_resolved": "22%"}, "refractive index": {"bar": "missed, with an error in a change of 11%, against a bar of 3.5% and 22% for predicting no change", "least_change_taken_as_resolved": "13%"}, "mean bond length": {"bar": "missed, with an error in a change of 2.7% among films, against a bar of 2% and 22% for predicting no change", "least_change_taken_as_resolved": "4%"}, "mean coordination number": {"bar": "missed, with an error in a change of 13% (15% among films), against a bar of 10% and 69% for predicting no change", "least_change_taken_as_resolved": "17%"}}, "failed": {"Tauc gap, between like materials": "an error in a change of 29%, against a bar of 9% and 24% for predicting no change"}}, "density_g_per_cm3": {"mean": 4.871, "standard_error": 0.03, "cells": 6}, "youngs_modulus_gpa": null, "refractive_index": {"mean": 3.485, "standard_error": 0.041, "cells": 6}, "tauc_gap_ev": {"mean": 0.909, "standard_error": 0.058, "cells": 6}, "mean_coordination": {"mean": 2.57, "standard_error": 0.01, "cells": 6}, "mean_bond_length_angstrom": {"mean": 2.609, "standard_error": 0.002, "cells": 6}, "formation_energy_ev_per_atom": {"mean": 0.053, "standard_error": 0.001, "cells": 6}, "reuss_lower_bound_on_youngs_modulus_gpa": null, "neighbours": {"As": {"As": {"number": 0.148, "median_distance_angstrom": 2.505}, "Si": {"number": 1.074, "median_distance_angstrom": 2.4}, "Te": {"number": 1.796, "median_distance_angstrom": 2.641}}, "Si": {"As": {"number": 0.483, "median_distance_angstrom": 2.4}, "Si": {"number": 0.2, "median_distance_angstrom": 2.355}, "Te": {"number": 3.317, "median_distance_angstrom": 2.533}}, "Te": {"As": {"number": 0.228, "median_distance_angstrom": 2.641}, "Si": {"number": 0.934, "median_distance_angstrom": 2.533}, "Te": {"number": 0.948, "median_distance_angstrom": 2.821}}}, "spectrum": {"note": "Near and below the gap it includes the defect states that so fast a quench leaves. There one cell's transition can dominate, and so coarse a mesh can exaggerate it. Points that those lowest transitions dominate are left out.", "photon_energy_ev": [0.9, 1.4, 1.9, 2.4, 2.9, 3.4, 3.9], "epsilon_2": [2.248, 4.459, 7.939, 11.141, 11.835, 10.851, 9.484]}, "each_cells_hse06_gap_between_levels_at_gamma_ev": [0.357, 0.937, 0.905, 0.701, 0.736, null], "hse06_shift_of_the_spectrum_ev": 0.344, "each_cells_refractive_index": [3.377, 3.572, 3.481, 3.631, 3.404, 3.437], "notes_on_the_results": {"why_null": "Values of youngs_modulus_gpa and reuss_lower_bound_on_youngs_modulus_gpa that aren't known to be sound are left out.", "remarks": ["Cell 1 gave no response to a field. As VASP had left it, its gap in r²SCAN is under 0.25 eV, which is too narrow for a finite field.", "Cell 2 gave no response to a field. As VASP had left it, its Born charges missed their sum rule by over 0.1 e an atom, as a stalled run's can, and it is left out.", "Cell 3 gave no response to a field. The electrons didn't reach self-consistency.", "Cell 4 gave no response to a field. The electrons didn't reach self-consistency.", "HSE06's highest filled and lowest empty levels at Γ may be a defect's.", "HSE06's shift is how much further apart it puts the six levels on each side of the gap, on average, than r²SCAN does.", "Tauc's line is fitted to the cells' mean r²SCAN spectrum of independent electrons, raised by HSE06's shift, where α is 100,000 to 400,000 cm⁻¹.", "The cells that have a spectrum have a mean density of 4.871 g/cm³.", "The index depends on the place and the shape of its cut. With a linear ramp from 0.2 eV below the cut to 0.2 eV above it, in place of the cap, it would be 3.608."]}, "run_times": ["melt and quench on a learned NEP in LAMMPS, and an anneal on PET-MAD-S 1.6, 6 runs (98 to 102 atoms): 982 to 1,037 s each on 4 vCPUs (AMD EPYC).", "r²SCAN+rVV10 relaxation in our DFT code, 6 runs (98 to 102 atoms): 80 to 225 s each on 8 vCPUs (AMD EPYC).", "r²SCAN optical spectrum and HSE06 levels in our DFT code, 6 runs (98 to 102 atoms): 110 to 165 s each on 16 vCPUs (AMD EPYC)."]}